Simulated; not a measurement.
{"formula": "Ta10Al6B", "space_group": "P-31m", "property": "orbital make-up of the electronic states", "method": {"name": "r²SCAN, with Löwdin's projections of the states", "program": "our DFT code", "known_error": "In our tests on 61 crystals, our DFT code and VASP agreed within 0.05 eV on a centre and 1 point on a share nine times in ten, but another choice of orbitals often changes a share by 10 to 60% of itself, and typically moves a centre by 0.1 eV, or by 0.3 for an early metal's d and 0.7 for a metal's p."}, "notes": ["Our DFT code projects the states on free atoms' orbitals, made orthogonal by Löwdin's method, and our own script averages over energy, so counts and shares are approximate.", "A shell's centre is the mean energy of the middle 80% of its filled states, over all its element's atoms, and its marks are the means around their 10% and 90% points. Its count includes its share of the bonds, so a formally empty shell has one too.", "Energies are from the Fermi level, and states are counted down to −17 eV. A shell may have gaps between its marks, so its centre is a mean and needn't be a level. Weight in a distant band can pull a mark far out, and the centre too.", "Densities of states are of both spins, and are converged to about 5%, except beside narrow peaks and in dips. Those at the Fermi level are averaged over about 0.1 eV, so beside a steep edge they take in its tail.", "The rest of the states lies in shells that aren't named, such as most elements' outer s, or in no orbital, as between the atoms. Most metals' empty p shells aren't projected on, so their neighbours' counts and shares take in part of that weight.", "These states are calculated without spin–orbit coupling, which would split Ta 5d."], "structure": {"cell": {"a": 7.794, "c": 5.264}, "sites": [["Ta", "2c", "1/3", "2/3", 0], ["Ta", "2d", "1/3", "2/3", 0.5], ["Ta", "6k", 0.2398, 0, 0.2602], ["Al", "6k", 0.4015, 0, 0.7544], ["B", "1a", 0, 0, 0]], "relaxed_in": "r²SCAN", "starting_structure": "a calculated one from the Materials Project"}, "values": {"filled_shells": {"Ta 5d": {"electrons_per_atom": 4.0, "centre_eV": -2.11, "lower_mark_eV": -5.0, "upper_mark_eV": -0.5}, "Al 3p": {"electrons_per_atom": 2.4, "centre_eV": -2.77, "lower_mark_eV": -6.3, "upper_mark_eV": -0.8}, "B 2p": {"electrons_per_atom": 2.6, "centre_eV": -2.97, "lower_mark_eV": -5.5, "upper_mark_eV": -1.1}}, "states_at_the_fermi_level_per_eV_per_atom": 0.59, "mean_states_per_eV_per_atom_in_ranges_from_the_fermi_level": {"−1.5 to 0 eV": 0.78, "−0.3 to 0 eV": 0.56, "0 to 0.3 eV": 0.52, "0 to 1.5 eV": 0.41}, "shares_at_the_fermi_level_percent": {"Ta 5d": 83, "Al 3p": 10, "B 2p": 1, "the rest": 6}, "states_at_the_fermi_level_per_eV_per_atom_of_its_element": {"Ta 5d": 0.84, "Al 3p": 0.16, "B 2p": 0.079}}, "ground_state": {"method": "r²SCAN", "program": "our DFT code", "energy_above_hull_meV_per_atom": 31, "magnetic_order": "none"}, "notes_on_the_results": {"notes": ["Within 1.5 eV of the Fermi level the density of states, per eV and atom and averaged over about 0.1 eV, is highest (1.13) at the lower end of that range. Within 1.5 eV of the Fermi level it is lowest (0.23) at +0.45 eV."]}, "run_times": {"this_property": ["Our DFT code, r²SCAN single point with density of states (17 atoms, 252 k-points, 1,300-point k-mesh for the density of states): 35 s on 16 vCPUs (AMD EPYC)."]}}